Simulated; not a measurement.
{"material": "Cd₀.₁₂₅Zn₀.₈₇₅O/ZnO on GaN(0001)", "family": "junctions of wurtzite nitrides and oxides", "design": {"substrate": "GaN", "face": "0001", "first": "Cd0.125Zn0.875O", "second": "ZnO"}, "junction": "Cd₀.₁₂₅Zn₀.₈₇₅O/ZnO on GaN(0001)", "substrate": "GaN", "face": "0001", "method": "VASP. Each layer is strained to the substrate's lattice and relaxed in r²SCAN+rVV10. Its band edges are HSE06's, plus the shift that spin–orbit coupling gives the valence edge in r²SCAN. A superlattice of the two, relaxed in r²SCAN, lines them up. An alloy's conduction edge is the centre of its lowest unfolded valley.", "check_against_measurements": {"summary": "Against ten measured wurtzite junctions, all with GaN or ZnO as one side, changes in the barrier for holes were worse than predicting none. That comes from ScAlN on GaN, which missed a second-hand value (Jin et al., 2020, as quoted by Lonergan et al., 2026) by 0.79 eV. Our DFT code gives the same barrier within 0.01, and the cause is unchecked. Scandium was left out of these rules after that was seen. The other nine missed by 0.07 on average, where their measured barriers average only 0.11 and none is over 0.25, so they miss the bar too. Of four barriers for electrons, two came out at about half the measured value, and one at over twice it. Larger barriers are unchecked, and the gaps weren't scored.", "properties": {"barrier for electrons": {"bar": "missed, with only four measured junctions against the six needed, which were 0.18 eV off on barriers that average 0.33", "least_change_taken_as_resolved": "0.35 eV"}, "barrier for holes": {"bar": "missed, with an error in a change of 0.25 eV, or 0.09 without one junction with scandium, where predicting no change has 0.17 and the bar is half of that", "least_change_taken_as_resolved": "0.35 eV"}}, "failed": {"barrier for holes, counting one junction with scandium, which was then left out of the family": "an error in a change of 0.25 eV, against a bar of 0.09 and 0.17 for predicting no change"}}, "limits": "The atoms are at rest and the interfaces abrupt. Each layer is taken as coherent and uniform, whether or not it could be grown so. This method's gaps are mostly too small, by up to about 0.3 eV in cubic III–V compounds, 0.5 in cubic II–VI ones and 0.9 in ZnO, so it can close a narrow gap that is really open. On this polar face the layers' polarisation gives them fields. The barriers are the steps at the interfaces, without those. An alloy's small cell can split its top valence bands without any strain, which lifts its valence edge. The small cell also mixes the valleys, so the conduction edge can lie 0.3 eV above the cell's lowest level, and is then uncertain by about 0.1. The line-up is the mean over two cuts of the alloy's cell, of which the first is shown.", "definition": "A barrier is the step in energy that a carrier meets in passing from the first layer into the second, as the mean of the superlattice's two interfaces. For electrons it is the second layer's conduction edge less the first's, and for holes the first layer's valence edge less the second's.", "barriers_eV": {"HSE06": {"electrons": 0.313, "holes": 0.055}, "HSE06 with spin–orbit coupling": {"electrons": 0.313, "holes": 0.05}}, "alignment_as_calculated": "of type I, with both carriers in the first layer, though its smaller barrier is near enough to zero for the method's error to change the type", "fields_along_0001_in_the_superlattices_layers_MV_per_cm": [-1.9, 2.8], "first_layer": {"material": "Cd0.125Zn0.875O", "cell": "one special quasirandom structure of 32 atoms", "unstrained_a_by_Vegards_law_A": 3.274, "mean_strain_in_plane_percent": -2.81, "strain_along_growth_axis_percent": 2.76, "mean_tensile_stress_in_plane_GPa": -5.7, "mean_bond_lengths_A": {"Cd–O": 2.147, "Zn–O": 1.96}, "band_gap_eV": {"HSE06": 2.109, "HSE06 with spin–orbit coupling": 2.096}, "HSE06_valleys_above_conduction_edge_eV": {"Γ": [0.0], "U": [4.74, 4.72, 4.74], "M": [5.3, 5.32, 5.3], "K": [6.34]}, "r2SCAN_splitting_of_top_two_valence_bands_by_strain_and_the_cells_low_symmetry_eV": 0.024, "structure_before_relaxing": {"cell_A": [[6.364, 0.0, 0.0], [-3.182, 5.511, 0.0], [0.0, 0.0, 10.765]], "symbols": ["Cd", "O", "Zn", "O", "Zn", "O", "Zn", "O", "Zn", "O", "Cd", "O", "Zn", "O", "Zn", "O", "Zn", "O", "Zn", "O", "Zn", "O", "Zn", "O", "Zn", "O", "Zn", "O", "Zn", "O", "Zn", "O"], "positions_A": [[0.0, 1.837, 1.346], [0.0, 1.837, 3.364], [1.591, 0.919, 4.037], [1.591, 0.919, 0.673], [0.0, 1.837, 6.728], [0.0, 1.837, 8.746], [1.591, 0.919, 9.419], [1.591, 0.919, 6.055], [-1.591, 4.593, 1.346], [-1.591, 4.593, 3.364], [0.0, 3.674, 4.037], [0.0, 3.674, 0.673], [-1.591, 4.593, 6.728], [-1.591, 4.593, 8.746], [0.0, 3.674, 9.419], [0.0, 3.674, 6.055], [3.182, 1.837, 1.346], [3.182, 1.837, 3.364], [4.773, 0.919, 4.037], [4.773, 0.919, 0.673], [3.182, 1.837, 6.728], [3.182, 1.837, 8.746], [4.773, 0.919, 9.419], [4.773, 0.919, 6.055], [1.591, 4.593, 1.346], [1.591, 4.593, 3.364], [3.182, 3.674, 4.037], [3.182, 3.674, 0.673], [1.591, 4.593, 6.728], [1.591, 4.593, 8.746], [3.182, 3.674, 9.419], [3.182, 3.674, 6.055]]}, "structure_after_relaxing": {"cell_A": [[6.364, 0.0, 0.0], [-3.182, 5.511, 0.0], [0.0, 0.0, 10.874]], "symbols": ["Cd", "O", "Zn", "O", "Zn", "O", "Zn", "O", "Zn", "O", "Cd", "O", "Zn", "O", "Zn", "O", "Zn", "O", "Zn", "O", "Zn", "O", "Zn", "O", "Zn", "O", "Zn", "O", "Zn", "O", "Zn", "O"], "positions_A": [[0.0, 1.848, 1.458], [-0.0, 1.765, 3.589], [1.623, 0.899, 4.14], [1.7, 0.887, 0.559], [0.0, 1.761, 6.853], [0.0, 1.809, 8.82], [1.613, 0.92, 9.499], [1.604, 0.882, 6.109], [-1.592, 4.604, 1.295], [-1.69, 4.67, 3.25], [-0.0, 3.793, 4.267], [0.0, 3.79, 0.532], [-1.648, 4.585, 6.888], [-1.625, 4.586, 8.831], [0.0, 3.671, 9.452], [0.0, 3.657, 6.401], [3.182, 1.833, 1.392], [3.182, 1.837, 3.373], [4.74, 0.899, 4.14], [4.664, 0.887, 0.559], [3.182, 1.841, 6.794], [3.182, 1.848, 8.751], [4.751, 0.92, 9.499], [4.76, 0.882, 6.109], [1.592, 4.604, 1.295], [1.69, 4.67, 3.25], [3.182, 3.691, 4.045], [3.182, 3.654, 0.646], [1.648, 4.585, 6.888], [1.625, 4.586, 8.831], [3.182, 3.643, 9.563], [3.182, 3.669, 6.032]]}}, "second_layer": {"material": "ZnO", "cell": "four atoms", "unstrained_a_by_Vegards_law_A": 3.228, "mean_strain_in_plane_percent": -1.43, "strain_along_growth_axis_percent": 1.45, "mean_tensile_stress_in_plane_GPa": -3.3, "mean_bond_lengths_A": {"Zn–O": 1.96}, "band_gap_eV": {"HSE06": 2.476, "HSE06 with spin–orbit coupling": 2.459}, "HSE06_valleys_above_conduction_edge_eV": {"Γ": [0.0], "U": [4.8, 4.8, 4.8], "M": [5.43, 5.43, 5.43], "K": [6.59]}, "r2SCAN_splitting_of_top_two_valence_bands_eV": 0.031, "structure_before_relaxing": {"cell_A": [[3.182, 0.0, 0.0], [-1.591, 2.756, 0.0], [0.0, 0.0, 5.259]], "symbols": ["Zn", "O", "Zn", "O"], "positions_A": [[0.0, 1.837, 1.315], [0.0, 1.837, 3.287], [1.591, 0.919, 3.944], [1.591, 0.919, 0.657]]}, "structure_after_relaxing": {"cell_A": [[3.182, 0.0, 0.0], [-1.591, 2.756, 0.0], [0.0, 0.0, 5.29]], "symbols": ["Zn", "O", "Zn", "O"], "positions_A": [[0.0, 1.837, 1.333], [0.0, 1.837, 3.295], [1.591, 0.919, 3.978], [1.591, 0.919, 0.651]]}}, "superlattice_before_relaxing": {"cell_A": [[6.364, 0.0, 0.0], [-3.182, 5.511, 0.0], [0.0, 0.0, 32.18]], "symbols": ["Cd", "O", "Zn", "O", "Zn", "O", "Zn", "O", "Zn", "O", "Cd", "O", "Zn", "O", "Zn", "O", "Zn", "O", "Zn", "O", "Zn", "O", "Zn", "O", "Zn", "O", "Zn", "O", "Zn", "O", "Zn", "O", "Cd", "O", "Zn", "O", "Zn", "O", "Cd", "O", "Zn", "O", "Zn", "O", "Zn", "O", "Zn", "O", "Zn", "O", "Zn", "O", "Zn", "O", "Zn", "O", "Zn", "O", "Zn", "O", "Zn", "O", "Zn", "O", "Zn", "O", "Zn", "O", "Zn", "O", "Zn", "O", "Zn", "O", "Zn", "O", "Zn", "O", "Zn", "O", "Zn", "O", "Zn", "O", "Zn", "O", "Zn", "O", "Zn", "O", "Zn", "O", "Zn", "O", "Zn", "O"], "positions_A": [[0.0, 1.848, 1.458], [-0.0, 1.765, 3.589], [1.623, 0.899, 4.14], [1.7, 0.887, 0.559], [0.0, 1.761, 6.853], [0.0, 1.809, 8.82], [1.613, 0.92, 9.499], [1.604, 0.882, 6.109], [-1.592, 4.604, 1.295], [-1.69, 4.67, 3.25], [-0.0, 3.793, 4.267], [0.0, 3.79, 0.532], [-1.648, 4.585, 6.888], [-1.625, 4.586, 8.831], [0.0, 3.671, 9.452], [0.0, 3.657, 6.401], [3.182, 1.833, 1.392], [3.182, 1.837, 3.373], [4.74, 0.899, 4.14], [4.664, 0.887, 0.559], [3.182, 1.841, 6.794], [3.182, 1.848, 8.751], [4.751, 0.92, 9.499], [4.76, 0.882, 6.109], [1.592, 4.604, 1.295], [1.69, 4.67, 3.25], [3.182, 3.691, 4.045], [3.182, 3.654, 0.646], [1.648, 4.585, 6.888], [1.625, 4.586, 8.831], [3.182, 3.643, 9.563], [3.182, 3.669, 6.032], [0.0, 1.848, 12.332], [-0.0, 1.765, 14.463], [1.623, 0.899, 15.015], [1.7, 0.887, 11.433], [-1.592, 4.604, 12.169], [-1.69, 4.67, 14.125], [-0.0, 3.793, 15.141], [0.0, 3.79, 11.406], [3.182, 1.833, 12.266], [3.182, 1.837, 14.247], [4.74, 0.899, 15.015], [4.664, 0.887, 11.433], [1.592, 4.604, 12.169], [1.69, 4.67, 14.125], [3.182, 3.691, 14.919], [3.182, 3.654, 11.52], [0.0, 1.837, 17.644], [0.0, 1.837, 19.607], [1.591, 0.919, 20.289], [1.591, 0.919, 16.962], [0.0, 1.837, 22.934], [0.0, 1.837, 24.896], [1.591, 0.919, 25.579], [1.591, 0.919, 22.251], [0.0, 1.837, 28.223], [0.0, 1.837, 30.186], [1.591, 0.919, 30.868], [1.591, 0.919, 27.541], [-1.591, 4.593, 17.644], [-1.591, 4.593, 19.607], [-0.0, 3.674, 20.289], [-0.0, 3.674, 16.962], [-1.591, 4.593, 22.934], [-1.591, 4.593, 24.896], [-0.0, 3.674, 25.579], [-0.0, 3.674, 22.251], [-1.591, 4.593, 28.223], [-1.591, 4.593, 30.186], [-0.0, 3.674, 30.868], [-0.0, 3.674, 27.541], [3.182, 1.837, 17.644], [3.182, 1.837, 19.607], [4.773, 0.919, 20.289], [4.773, 0.919, 16.962], [3.182, 1.837, 22.934], [3.182, 1.837, 24.896], [4.773, 0.919, 25.579], [4.773, 0.919, 22.251], [3.182, 1.837, 28.223], [3.182, 1.837, 30.186], [4.773, 0.919, 30.868], [4.773, 0.919, 27.541], [1.591, 4.593, 17.644], [1.591, 4.593, 19.607], [3.182, 3.674, 20.289], [3.182, 3.674, 16.962], [1.591, 4.593, 22.934], [1.591, 4.593, 24.896], [3.182, 3.674, 25.579], [3.182, 3.674, 22.251], [1.591, 4.593, 28.223], [1.591, 4.593, 30.186], [3.182, 3.674, 30.868], [3.182, 3.674, 27.541]]}, "superlattice_after_relaxing": {"cell_A": [[6.364, 0.0, 0.0], [-3.182, 5.511, 0.0], [0.0, 0.0, 32.18]], "symbols": ["Cd", "O", "Zn", "O", "Zn", "O", "Zn", "O", "Zn", "O", "Cd", "O", "Zn", "O", "Zn", "O", "Zn", "O", "Zn", "O", "Zn", "O", "Zn", "O", "Zn", "O", "Zn", "O", "Zn", "O", "Zn", "O", "Cd", "O", "Zn", "O", "Zn", "O", "Cd", "O", "Zn", "O", "Zn", "O", "Zn", "O", "Zn", "O", "Zn", "O", "Zn", "O", "Zn", "O", "Zn", "O", "Zn", "O", "Zn", "O", "Zn", "O", "Zn", "O", "Zn", "O", "Zn", "O", "Zn", "O", "Zn", "O", "Zn", "O", "Zn", "O", "Zn", "O", "Zn", "O", "Zn", "O", "Zn", "O", "Zn", "O", "Zn", "O", "Zn", "O", "Zn", "O", "Zn", "O", "Zn", "O"], "positions_A": [[-0.0, 1.846, 1.492], [-0.0, 1.789, 3.624], [1.629, 0.925, 4.15], [1.692, 0.893, 0.583], [0.0, 1.764, 6.84], [0.001, 1.808, 8.81], [1.613, 0.917, 9.474], [1.606, 0.884, 6.117], [-1.603, 4.618, 1.322], [-1.697, 4.695, 3.275], [-0.0, 3.823, 4.266], [-0.0, 3.8, 0.605], [-1.647, 4.584, 6.875], [-1.623, 4.584, 8.82], [0.001, 3.67, 9.433], [0.0, 3.658, 6.401], [3.182, 1.842, 1.381], [3.182, 1.854, 3.374], [4.735, 0.925, 4.15], [4.672, 0.893, 0.583], [3.182, 1.843, 6.791], [3.183, 1.847, 8.745], [4.752, 0.917, 9.474], [4.758, 0.884, 6.117], [1.603, 4.618, 1.322], [1.697, 4.695, 3.275], [3.182, 3.703, 4.05], [3.182, 3.668, 0.66], [1.647, 4.584, 6.875], [1.625, 4.584, 8.82], [3.183, 3.642, 9.54], [3.182, 3.668, 6.036], [0.0, 1.838, 12.301], [-0.0, 1.77, 14.437], [1.625, 0.906, 14.978], [1.702, 0.883, 11.41], [-1.593, 4.601, 12.136], [-1.698, 4.678, 14.093], [-0.0, 3.804, 15.081], [0.0, 3.783, 11.39], [3.182, 1.831, 12.232], [3.182, 1.84, 14.216], [4.738, 0.906, 14.978], [4.663, 0.883, 11.41], [1.593, 4.601, 12.136], [1.697, 4.679, 14.093], [3.182, 3.692, 14.883], [3.182, 3.65, 11.498], [-0.0, 1.766, 17.655], [-0.0, 1.81, 19.62], [1.597, 0.92, 20.313], [1.608, 0.883, 16.946], [-0.0, 1.838, 22.943], [-0.0, 1.837, 24.897], [1.587, 0.916, 25.584], [1.594, 0.918, 22.266], [-0.0, 1.838, 28.225], [-0.0, 1.844, 30.181], [1.604, 0.922, 30.827], [1.587, 0.917, 27.536], [-1.642, 4.585, 17.706], [-1.611, 4.589, 19.653], [-0.0, 3.659, 20.277], [-0.0, 3.66, 17.217], [-1.582, 4.59, 22.943], [-1.587, 4.592, 24.897], [-0.0, 3.673, 25.586], [-0.0, 3.668, 22.243], [-1.595, 4.59, 28.217], [-1.602, 4.59, 30.167], [-0.0, 3.688, 30.844], [-0.0, 3.674, 27.538], [3.182, 1.839, 17.633], [3.182, 1.838, 19.593], [4.767, 0.92, 20.313], [4.755, 0.883, 16.946], [3.182, 1.829, 22.962], [3.182, 1.832, 24.911], [4.777, 0.916, 25.584], [4.77, 0.918, 22.266], [3.182, 1.842, 28.196], [3.182, 1.854, 30.144], [4.76, 0.922, 30.827], [4.777, 0.917, 27.536], [1.642, 4.585, 17.706], [1.611, 4.589, 19.653], [3.182, 3.654, 20.346], [3.182, 3.666, 16.875], [1.582, 4.59, 22.943], [1.587, 4.592, 24.897], [3.182, 3.677, 25.572], [3.182, 3.667, 22.29], [1.595, 4.59, 28.217], [1.602, 4.59, 30.167], [3.182, 3.67, 30.875], [3.182, 3.679, 27.521]]}, "run_times": ["r²SCAN+rVV10 relaxation of a strained layer in VASP, 2 runs (4 to 32 atoms): 108 to 2,765 s each on 16 vCPUs (AMD EPYC).", "r²SCAN and HSE06 levels of a strained layer in VASP, 2 runs (4 to 32 atoms): 408 to 3,494 s each on 16 vCPUs (AMD EPYC).", "r²SCAN levels of a strained layer, without and with spin–orbit coupling, in VASP, 2 runs (4 to 32 atoms): 99 to 573 s each on 16 vCPUs (AMD EPYC).", "r²SCAN relaxation of the superlattice in VASP, 2 runs (96 atoms): 2,608 to 2,783 s each on 60 vCPUs (AMD EPYC)."]}